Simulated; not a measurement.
{"kind": "the pinning of a ferroelectric domain wall by a point defect", "material": "AlN", "phase": "wurtzite (P6₃mc), whose non-polar parent has flat hexagonal layers. That phase is assumed, and needn't be the stable one, nor switch in practice", "condition": "on its own relaxed lattice", "wall": "180° wall on (10-10), the zigzag inversion boundary IDB*", "defect": "Sn in place of Al, with a charge of +1", "site": "at (0.333, 0.667, 0) of the non-polar parent's cell", "method": "Plane-wave PAW DFT at 0 K, with no applied field and no zero-point energy, in our DFT code, whose builds are named with the runs below. The main method is r²SCAN+rVV10, on whose forces the structures were relaxed. The periodic cell has 216 sites and two walls, and is 24 Å long. Its vectors are held at the clean cell's, midway through a step. The defect repeats every 9.3 Å along the wall, one to 93 Å², and every energy is for that area. A uniform background balances its charge, with no correction. Its images make a charged sheet, whose field can attract a wall that is more polarisable than a domain. One wall was put at 4 places, 2.7 Å apart. At each, the defect began on its own site, wherever the switching had carried that, and its diffusion wasn't searched. Deep in a domain the defect lies 7.2 Å or more from either wall. Each time DFT relaxed it, the learned potential PET-MAD then relaxed 11 shaken copies, and DFT tried the lowest other forms that it found, and those from the wall's other places, if any. A wall's stated distance leaves out any slide or lean of under a fifth of a step. At its lowest place, the host's moves and any empty site count from a clean cell whose wall lies only about there, which can shift them by 0.1 Å or more. A climbing elastic band joins each place to the next. It began on the clean wall's path, and on another too where PET-MAD found a lower one from other orders of the moving rows. The wall was held flat, so that all the rows of atoms in one plane reverse together, and PET-MAD proposed the band's steps. A wall that moves row by row meets lower barriers. The values in r²SCAN, PBEsol, LDA and HSE06 are single points on the main method's structures, stretched to each one's own lattice, which tend to agree better than separate relaxations would. Our DFT code's energies are on a shifted 2×2×1 k-mesh, at a cutoff of 540 eV (510 in HSE06). Its search for lower electronic states was on for each of those points, which were closed shells, without spin.", "numerical_checks": "For 55 cases in AlN, GaN and ZnO, a cell of 1.5 or 2 times the area, with longer columns, changed 54 bindings by 0.012 eV on average (7% of their mean size, and 0.15 eV at most, though some under 0.04 eV rose by half or more), and one by 0.22 eV, or 46% (GaN's N vacancy with a charge of +3, which took another form in the wider cell). But the barrier through the defect, less the clean wall's, fell in 46 of the 47 that have one, on average by about 100% of its mean size, and in nine enough to change its sign. For three defects in PbTiO₃, at 2.25 times the area, those two changes were 27% and 87%. For six at HfO₂'s Pbca wall, at twice the area, they were 7% and 104%, and for a charged vacancy the second changed sign. At another of HfO₂'s (010) walls three bindings fell by 8 to 38%, most for a charged vacancy that had held the wall partway through a step. So barriers, and such bindings, hold only for the cell that is named. Other walls of fluorites, and the niobates, hadn't been compared so. In 16 cases VASP's bindings on the same structures differed by 4% on average. Three times as many shaken copies changed none of 15 defects in AlN, HfO₂ and PbTiO₃ by over 1 meV, but shakes can miss a lower form altogether. Only fluorites can have had such starts, and the method says if they did. ", "series": ["The 180° wall on (10-10), the zigzag inversion boundary IDB*, in AlN, on its own relaxed lattice, with a defect at (0.333, 0.667, 0) of the non-polar parent's cell, in a supercell of 216 sites, changing the defect"], "lab_check": "No measured barrier or binding energy was found, nor any directly measured wall energy, so those are unchecked. The main method met five of six marks on walls' structure and gap, which were set beforehand. At GaN's (10-10) wall one domain's Ga layers lie 7.5 pm along c from the other's N layers, against a measured 8 ± 1 (7% less), and the wall expands by 4.7 pm, against 0 ± 4, which is the miss (1.7% of the planes' spacing; Labat et al., doi:10.1021/acsnano.5b03857). That plane is lower than (11-20), as is seen. The gap there is unchanged within 0.4%, where luminescence suggests a fall of 0.55% (arXiv:1607.04036). That met its mark only barely, so small changes of a gap shouldn't be trusted. In GaN with 31% Sc, the steps between facing columns are 2% larger for the metals, and 15% smaller for N, than those imaged in a film that its authors modelled at that share (arXiv:2312.08645).", "frame": "The wall lies in the xy plane, with the domain A above it and B below, and a step moves it upwards, so that B grows. From the non-polar parent, A's cations are shifted against its anions towards +x, and B's towards −x, and at a 90° wall both towards +z as well. A row is a line of atoms along x.", "meanings": "The binding energy is how far the lowest of the wall's places lies below the defect deep in the domain that it prefers. It's about zero or negative for a defect that repels the wall. The highest climb is the largest rise from any place to a later one as the wall passes, where steps beyond those calculated are taken to have the clean barrier.", "binding_energy_eV": {"r²SCAN+rVV10": 0.015, "r²SCAN": 0.015, "PBEsol": 0.014, "LDA": 0.014, "HSE06": 0.014}, "energy_deep_in_B_less_that_deep_in_A_eV": {"r²SCAN+rVV10": 0.0, "r²SCAN": 0.0, "PBEsol": 0.0, "LDA": 0.0, "HSE06": 0.0}, "clean_wall's_barrier_eV": {"r²SCAN+rVV10": 3.109, "r²SCAN": 3.11, "PBEsol": 2.868, "LDA": 2.976, "HSE06": 3.071}, "barrier_of_the_step_through_the_defect_upwards_and_downwards_eV": {"r²SCAN+rVV10": [3.009, 3.086], "r²SCAN": [3.005, 3.086], "PBEsol": [2.775, 2.841], "LDA": [2.876, 2.948], "HSE06": [2.954, 3.042]}, "highest_climb_to_pass_the_defect_upwards_and_downwards_eV": {"r²SCAN+rVV10": [3.219, 3.234], "r²SCAN": [3.219, 3.234], "PBEsol": [2.971, 2.984], "LDA": [3.079, 3.093], "HSE06": [3.173, 3.187]}, "agreement": "Every method puts the defect's binding energy to the wall within 0.02 of zero. The methods agree on the sign of the barrier of the step through the defect, as the mean of its two directions, less the clean wall's, and span 19% of the largest value. The methods agree on the sign of the highest climb to pass the defect, in the harder direction, less the clean wall's barrier, and span 7% of the largest value.", "as_the_wall_passes": {"states": ["defect deep in A", "wall 3.6 Å below the defect", "top of band 1", "wall 0.9 Å below the defect", "top of band 2", "wall 1.8 Å above the defect", "top of band 3", "wall 4.5 Å above the defect", "defect deep in B"], "energies_eV": {"r²SCAN+rVV10": [0.0, 0.036, 3.174, 0.156, 3.165, 0.079, 3.219, -0.015, 0.0], "r²SCAN": [0.0, 0.035, 3.175, 0.158, 3.163, 0.078, 3.219, -0.015, 0.0], "PBEsol": [0.0, 0.035, 2.929, 0.136, 2.912, 0.07, 2.971, -0.014, 0.0], "LDA": [0.0, 0.036, 3.033, 0.145, 3.02, 0.072, 3.079, -0.014, 0.0], "HSE06": [0.0, 0.035, 3.127, 0.157, 3.11, 0.069, 3.173, -0.014, 0.0]}}, "in_r²SCAN+rVV10": {"clean_wall_energy_mJ_per_m2": 257, "single_domain": {"lattice_Å": {"a": 3.104, "c": 4.973}, "change_of_polarisation_as_the_wall_passes_by_Berry_phases_µC_per_cm2": 269.7}, "deep_in_A": {"Sn in place of Al": {"distances_to_the_nearest_counter_ions_Å": [2.02, 2.02, 2.03, 2.05, 3.02], "Bader_charge": 2.05}, "furthest_move_of_a_host_atom": "N, by 0.15 Å"}, "deep_in_B": {"Sn in place of Al": {"distances_to_the_nearest_counter_ions_Å": [2.02, 2.02, 2.03, 2.05, 3.02], "Bader_charge": 2.05}, "furthest_move_of_a_host_atom": "N, by 0.15 Å"}, "at_the_lowest_of_the_wall's_places": {"Sn in place of Al": {"distances_to_the_nearest_counter_ions_Å": [2.02, 2.02, 2.03, 2.05, 3.02], "Bader_charge": 2.05}, "furthest_move_of_a_host_atom": "N, by 0.14 Å"}}, "from_the_last_filled_level_to_the_first_empty_one_on_the_k-mesh_deep_in_A_deep_in_B_and_at_the_lowest_place_eV": {"about": "The charged sheet bends the bands across this cell, which can narrow these by 1 eV or more, and in a squat cell its images can widen them. So they're neither the crystal's gap nor a lone defect's level.", "r²SCAN+rVV10": [4.43, 4.43, 4.4], "HSE06": [5.32, 5.32, 5.3], "with_the_walls_and_no_defect": {"r²SCAN+rVV10": 5.5, "HSE06": 6.26}}, "structure_in_r²SCAN+rVV10": {"about": "The atoms within 3.9 Å of the defect at the lowest of the wall's places, in Å from it.", "atoms": ["Sn 0.000 0.000 0.000", "N 0.625 -1.663 0.969", "N 0.625 1.663 0.969", "N 0.623 0.000 -1.929", "N -2.049 0.000 -0.003", "N 3.021 0.000 -0.002", "Al 2.531 -1.583 0.914", "Al 2.531 1.583 0.914", "Al 2.531 0.000 -1.839", "Al -2.560 -1.585 0.914", "Al -2.560 1.586 0.914", "Al -0.019 -3.148 -0.002", "Al -0.019 3.149 -0.002", "Al -2.557 0.000 -1.842", "Al -0.020 -1.584 -2.750", "Al -0.020 1.585 -2.751", "Al -0.020 -1.576 2.763", "Al -0.020 1.577 2.763", "N 0.568 0.000 3.561", "N 0.570 3.098 -1.790", "N 0.571 -3.098 -1.790", "N -1.903 -1.553 2.679", "N -1.903 1.553 2.679", "N -1.914 -3.098 0.000", "N -1.914 3.098 0.000", "N -1.913 -1.547 -2.691", "N -1.913 1.548 -2.691"]}, "run_times": ["r²SCAN+rVV10 relaxation of the unit cell in our DFT code, with starts or steps proposed by the learned potential PET-MAD, and its Berry phases (4 atoms): 26 s on 8 vCPUs (AMD EPYC).", "r²SCAN+rVV10 relaxations and elastic bands of a clean wall in our DFT code, with starts or steps proposed by the learned potential PET-MAD (36 atoms): 259 s on 8 vCPUs (AMD EPYC).", "r²SCAN+rVV10 single points in our DFT code, with a search for lower electronic states, 2 runs (36 to 216 atoms): 39 to 346 s each on 8 vCPUs (AMD EPYC).", "r²SCAN+rVV10 relaxations and elastic bands of the clean wall in the defect's cell, in our DFT code, with starts or steps proposed by the learned potential PET-MAD (216 atoms): 1,138 s on 16 vCPUs (AMD EPYC).", "r²SCAN+rVV10 relaxations of the defect with the wall at one place, in our DFT code, with starts or steps proposed by the learned potential PET-MAD, 6 runs (216 atoms): 114 to 614 s each on 16 vCPUs (AMD EPYC, AMD EPYC 9755, Intel Xeon).", "r²SCAN+rVV10 relaxations in our DFT code, where the defect's forms at the wall's places differed, from each other's: 9 s on 16 vCPUs (Intel Xeon).", "r²SCAN+rVV10 elastic bands of one step of the wall, in our DFT code, with starts or steps proposed by the learned potential PET-MAD, 3 runs (216 atoms): 1,009 to 2,017 s each on 16 vCPUs (AMD EPYC 9755, Intel Xeon, Intel Xeon 6975P-C).", "r²SCAN relaxation of the unit cell in our DFT code, with starts or steps proposed by the learned potential PET-MAD, and its Berry phases (4 atoms): 22 s on 8 vCPUs (AMD EPYC).", "r²SCAN single points in our DFT code, with a search for lower electronic states (216 atoms): 166 s on 8 vCPUs (AMD EPYC).", "PBEsol relaxation of the unit cell in our DFT code, with starts or steps proposed by the learned potential PET-MAD, and its Berry phases (4 atoms): 20 s on 8 vCPUs (AMD EPYC).", "PBEsol single points in our DFT code, with a search for lower electronic states (216 atoms): 149 s on 8 vCPUs (AMD EPYC).", "LDA relaxation of the unit cell in our DFT code, with starts or steps proposed by the learned potential PET-MAD, and its Berry phases (4 atoms): 17 s on 8 vCPUs (AMD EPYC).", "LDA single points in our DFT code, with a search for lower electronic states (216 atoms): 111 s on 8 vCPUs (AMD EPYC).", "HSE06 relaxation of the unit cell in our DFT code, with starts or steps proposed by the learned potential PET-MAD (4 atoms): 19 s on 8 vCPUs (AMD EPYC).", "HSE06 single points in our DFT code, with a search for lower electronic states (216 atoms): 57 s on one H200.", "r²SCAN+rVV10 single points in our DFT code, with a search for lower electronic states (216 atoms): 618 s on 16 vCPUs (Intel Xeon).", "r²SCAN single points in our DFT code, with a search for lower electronic states (216 atoms): 267 s on 16 vCPUs (AMD EPYC).", "PBEsol single points in our DFT code, with a search for lower electronic states (216 atoms): 350 s on 16 vCPUs (AMD EPYC 9755).", "LDA single points in our DFT code, with a search for lower electronic states (216 atoms): 355 s on 16 vCPUs (AMD EPYC 9755).", "HSE06 single points in our DFT code, with a search for lower electronic states (216 atoms): 4,476 s on 16 vCPUs (Intel Xeon)."]}